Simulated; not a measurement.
{"title": "A matched pair for the selective deposition of Mo: MoCl₅, with no inhibitor, on Cu(110) and on SiO₂", "precursor": "MoCl₅ [molybdenum pentachloride]", "co-reactant": "H₂ [hydrogen]", "series": ["Selective deposition: MoCl₅ [molybdenum pentachloride], with no inhibitor, on two surfaces. The first is each member in turn, and the second is amorphous SiO₂ with 4.1 OH per nm²", "Selective deposition: each precursor, with no inhibitor, on two surfaces. The first is bare Cu(110), and the second is amorphous SiO₂ with 4.1 OH per nm²"], "method": "Plane-wave PAW DFT, on periodic slabs. Learned potentials quenched any glass and proposed the poses and paths, and r²SCAN+rVV10 refined the lowest, so it gives the structures, bond lengths and charges. The other functionals' energies are single points on those structures, with hybrids only where the slab has a gap. A lower pose or path may exist, and only a few sorts of first reaction were searched.", "known_errors": "Such calculations failed our test of whether they predict a measured selectivity. A kinetic rule, which we fixed beforehand, turned their energies into a call of growth on one surface, on the other, or with no selectivity. It was right for 22 of 50 published cases (44%), where always saying “no selectivity” is right for 25. Of the 25 selective cases it got 6 and had 3 backwards, and it called 9 of the other 25 selective. Where all the functionals agreed it was right for 19 of 38. On 24 further cases it got 11, as does that same guess. This tests the slabs, the energies and that rule together, and says nothing of any one energy's accuracy. The simpler comparisons of rates that are given here weren't tested themselves, and neither they nor the methods' agreement should be read as a forecast of whether or where a film grows. Each surface is one small, ideal patch, which is taken to stay as it is. A rate is that of the most reactive site that was found, however scarce, so a face with few such sites can seem as reactive as one with many. Steps, grain boundaries, dirt, later reactions, the precursor's decomposition in the gas and the growth of nuclei are left out, so a ratio of first steps' rates isn't a film's selectivity. This method's transition states missed our check against measurements: r²SCAN+rVV10 put 18 of 19, mostly of small molecules on silicon and metals, lower against the gas than experiments do, and was off by 0.38 eV on average (76% of their mean size, or 3.7 decades in a rate at 250 °C), and rev-vdW-DF2 by 0.30 eV (59%). A second check judged r²SCAN+rVV10's mean errors by pass marks that we fixed beforehand. Its measurements are mostly of small molecules, and its desorptions mostly of weakly bound ones, near 200 K. The 55 free-energy barriers to desorption from metals were 22% off, mostly too high, which passes, but is no better than guessing one value for all (rev-vdW-DF2 was 30% off, mostly too low, and misses). Without Au and Ag r²SCAN+rVV10's error is 32%, which would miss. The 31 on bare oxides and graphite were 18% off, which passes (rev-vdW-DF2 was 29% off, and misses). The 20 prefactors of desorption were 1.5 decades off, mostly too high, which only just passes, but is no better than guessing one value for all. The 16 free-energy barriers to a first reaction on metals were 26% off, mostly too low, which misses (rev-vdW-DF2 was 26% off, mostly too low, and misses). The 14 free-energy barriers to a layer's decomposition on metals were 51% off, mostly too high, which misses, and is no better than guessing one value for all (rev-vdW-DF2 was 50% off, and misses). The worst was four times too high, in a perfect layer that left its fragments no free site, and 3 more layers gave no value. The 10 chances that a precursor reacts at a collision were 4.2 decades off, too high in 8, which misses, and is no better than guessing one value for all (rev-vdW-DF2 was 4.0 decades off, too high in 8, and misses). About half of those references are our estimates from the dose that saturates a face, whereas the calculation is for its best site. The 12 chances that H₂ or CH₄ reacts at a collision with a metal were 1.6 decades off, too high in 12, which passes (rev-vdW-DF2 was 1.0 decades off, too high in 10, and passes). The 43 full layers' densities were 27% off, which misses. On metals the outcome was right for 42 of 43 molecules that react on heating, and 18 of 27 that leave whole, which misses. Another 5 of its slowest cases hadn't ended. No rate was checked for a precursor of Mo, Ru or Hf, on a native oxide, or for any precursor on a layer. The SiO₂ slab isn't in its lowest form. The values here count from the slab as it was prepared, unless they say otherwise.", "definitions": "Energies are electronic ones, in eV, with no zero-point term. A binding energy, a top and a reaction energy count from the surface and the molecule apart, and are negative where they lie lower. A reaction's top is its highest saddle, or what stands in for one, and its products may lie higher still. Its barrier is that top above the whole molecule's bound state, as it's given. No barrier was searched between that state and the gas or a path's start, so the desorption barrier is taken as the binding's size. A reaction's values are those of the site where its path was followed, and its product may lie lower at another. A table of the fastest reaction's rates takes each method's own fastest at each temperature. A star marks what is bound to the surface, and ·H a molecule or ligand that has taken up a hydrogen.", "rates": {"about": "Rates are by transition-state theory, from each named method's energies on r²SCAN+rVV10's structures, with a value for each temperature. The spread is the range of the methods' logarithms. rev-vdW-DF2 and optB88-vdW are close kin, so their agreement shows little. Gases are ideal, with their translation, rigid rotation, symmetry number and spin. Calculated vibrations are r²SCAN+rVV10's harmonic ones, of the whole molecule and of the surface's light atoms that it engages. A small imaginary one counts as real, and any under 50 cm⁻¹ is raised to that. Estimated vibrations come from a rule of ours, which turns a gas's rigid motions into soft vibrations and is fitted to calculated ones, so their prefactors are only typical ones. On 919 calculated states, most of them outside that fit, it misses the free energy's thermal part by 12% on average (about 13-fold in a rate at 280 °C), and by far more with bulky ligands, so it's shifted to match a like calculated state where there is one. Where H₂ meets a precursor's fragment, the estimate for a top or an added product is instead the median of the like calculated ones, which misses those by 7% on average. Every site is taken to cover 0.2 nm², to match the calculated one, to ignore its neighbours and to trap each molecule that strikes it while it's empty. Desorption follows from that by detailed balance. “At once” marks a constant over kT/h, about 10¹³ s⁻¹, where this theory fails and no spread is given. A reaction's rate is how fast an unreacted site is converted for good, if that were its only reaction. A product can fall back until its by-product leaves, or until a further step uses it up, which is assumed to take a second. Only the time that a site spends unreacted is counted, so a rate can exceed that step's. An H atom that splits off an arriving molecule on a metal is assumed not to return. The rate includes the wait for a molecule, so it can't exceed the collisions, and methods that all reach that limit may still differ on the barrier. Tunnelling, other conformers and a weakly bound molecule's free gliding are left out, so the spread isn't the whole error. These are single steps on an ideal face, and not rates of growth.", "celsius": [250, 400, 550], "pressures_Pa": {"precursor": 10, "co-reactant": 100}}, "surfaces": {"Cu(110)": {"is": "bare Cu(110)", "work_function_eV": {"r²SCAN+rVV10": 4.54}}, "SiO₂": {"is": "amorphous SiO₂ with 4.1 OH per nm²", "note": "This is one patch of 1.5 nm² of one glass, whose sites differ from each other and from other patches'. It has strained small rings, and hollows about 5 Å deep.", "slab's_band_edges_from_the_vacuum_eV": {"r²SCAN+rVV10": {"highest_filled": -8.15, "lowest_empty": -1.93}, "HSE06-D3(BJ)": {"highest_filled": -9.09, "lowest_empty": -1.75}}}}, "precursor_on_the_clean_surfaces": {"Cu(110)": {"cell": "1.08 nm², 72 atoms before the gas, 4×4 k-points and 510 eV", "whole_molecule": {"held_by": "6 bonds between its Cl and the face's Cu and 2 bonds between its Mo and the face's Cu", "shortest_distances_Å": {"its Cl to the face's Cu": 2.21, "its Mo to the face's Cu": 2.85}, "its_most_stretched_bond": "Mo–Cl, by 14%", "bader_charge_of_the_bound_molecule_e": -1.19, "binding_energy_eV": {"r²SCAN+rVV10": -5.22, "rev-vdW-DF2": -3.84, "optB88-vdW": -3.86, "spread": "1.38 eV (26%)"}, "vibrations": "calculated", "desorption": {"log10_prefactor_per_second_at_400_C": 17.8, "log10_rate_constant_per_second": {"r²SCAN+rVV10": [-31.2, -20.2, -13.3], "rev-vdW-DF2": [-17.9, -9.9, -4.9], "optB88-vdW": [-18.1, -10.1, -5.0], "spread": [13.3, 10.3, 8.4]}}}, "fastest_reaction_by_r²SCAN+rVV10_at_400_C": {"equation": "MoCl₅ → MoCl₄* + Cl*", "doubts": ["Some of these results are doubtful; see the notes after them."], "sort": "scission of its Mo–Cl bond", "lengths_at_its_top_Å": {"Mo–Cl, parting": 4.07}, "bader_charge_of_the_gas's_atoms_at_its_end_e": -1.59, "barrier_eV": {"r²SCAN+rVV10": 0.29, "rev-vdW-DF2": 0.21, "optB88-vdW": 0.23, "spread": "0.08 eV (28%)"}, "top_eV": {"r²SCAN+rVV10": -4.92, "rev-vdW-DF2": -3.62, "optB88-vdW": -3.63, "spread": "1.30 eV (26%)"}, "reaction_energy_eV": {"r²SCAN+rVV10": -5.97, "rev-vdW-DF2": -4.45, "optB88-vdW": -4.43, "spread": "1.54 eV (26%)"}, "vibrations": "calculated", "log10_prefactor_per_second_at_400_C": 12.7, "notes_on_the_results": {"doubts": ["Its saddle is very loose, or another motion's.", "Its reaction energy is that of a lower form of the product, to which no way was calculated."]}}, "log10_rate_of_the_fastest_reaction_per_site_per_second": {"r²SCAN+rVV10": [4.1, 4.1, 4.0], "rev-vdW-DF2": [4.1, 4.0, 3.7], "optB88-vdW": [4.1, 3.9, 3.5], "spread": [0.0, 0.2, 0.5]}}, "SiO₂": {"cell": "1.45 nm², 101 atoms before the gas, 1×1 k-points and 540 eV", "whole_molecule": {"held_by": "1 bond between its Mo and the face's O and 1 hydrogen bond between its Cl and the face's H", "shortest_distances_Å": {"its Mo to the face's O": 2.28, "its Cl to the face's H": 2.11}, "bader_charge_of_the_bound_molecule_e": -0.04, "binding_energy_eV": {"r²SCAN+rVV10": -1.08, "rev-vdW-DF2": -0.9, "optB88-vdW": -1.18, "HSE06-D3(BJ)": -1.15, "spread": "0.28 eV (26%)"}, "vibrations": "calculated", "desorption": {"log10_prefactor_per_second_at_400_C": 17.6, "log10_rate_constant_per_second": {"r²SCAN+rVV10": [8.3, 10.4, 11.7], "rev-vdW-DF2": [10.0, 11.7, 12.8], "optB88-vdW": [7.4, 9.7, 11.1], "HSE06-D3(BJ)": [7.6, 9.9, 11.3], "spread": [2.6, 2.0, 1.7]}}}, "fastest_reaction_by_r²SCAN+rVV10_at_400_C": {"equation": "O–H* + MoCl₅ → O–MoCl₄* + HCl", "doubts": ["Some of these results are doubtful; see the notes after them."], "sort": "exchange of its Cl with the face's O–H", "lengths_at_its_top_Å": {"O–H, parting": 1.83, "H–Cl, forming": 1.31, "Mo–O, forming": 1.96}, "barrier_eV": {"r²SCAN+rVV10": 0.66, "rev-vdW-DF2": 0.6, "optB88-vdW": 0.56, "HSE06-D3(BJ)": 0.64, "spread": "0.10 eV (15%)"}, "reaction_energy_with_the_by_product_in_the_gas_eV": {"r²SCAN+rVV10": -0.2, "rev-vdW-DF2": -0.15, "optB88-vdW": -0.4, "HSE06-D3(BJ)": -0.35, "spread": "0.25 eV (125%)"}, "the_same_with_the_product_settled_to_a_lower_form_which_the_rates_do_not_use_eV": {"r²SCAN+rVV10": -0.67, "rev-vdW-DF2": -0.5, "optB88-vdW": -0.65, "HSE06-D3(BJ)": -0.72, "spread": "0.22 eV (33%)"}, "desorption_barrier_of_the_by_product_eV": {"r²SCAN+rVV10": 0.34, "rev-vdW-DF2": 0.31, "optB88-vdW": 0.4, "HSE06-D3(BJ)": 0.37, "spread": "0.09 eV (26%)"}, "vibrations": "calculated", "log10_prefactor_per_second_at_400_C": 13.3, "notes_on_the_results": {"doubts": ["Another proposed path, which might be lower, came to nothing in DFT."]}}, "log10_rate_of_the_fastest_reaction_per_site_per_second": {"r²SCAN+rVV10": [3.1, 2.3, 1.8], "rev-vdW-DF2": [2.2, 1.6, 1.2], "optB88-vdW": [4.1, 3.7, 3.1], "HSE06-D3(BJ)": [3.8, 3.0, 2.4], "spread": [1.9, 2.1, 1.9]}, "other_reactions": [{"equation": "MoCl₅ → MoCl₄* + Cl*", "no_result": "DFT followed it, but its top, its product or its rate was unsound, so its values are left out. As calculated it wasn't clearly faster than those that are given, though it might be."}]}}, "co_reactant_on_the_clean_surface": {"Cu(110)": {"cell": "1.08 nm², 72 atoms before the gas, 4×4 k-points and 510 eV", "whole_molecule": {"held_by": "no bond or hydrogen bond, going by distances", "shortest_distances_Å": {"its H to the face's Cu": 1.76}, "its_most_stretched_bond": "H–H, by 7%", "bader_charge_of_the_bound_molecule_e": -0.01, "binding_energy_eV": {"r²SCAN+rVV10": -0.17, "rev-vdW-DF2": -0.02, "optB88-vdW": 0.02, "spread": "0.19 eV (112%)"}, "vibrations": "calculated", "desorption": {"log10_rate_constant_per_second": {"r²SCAN+rVV10": ["at once", "at once", "at once"], "rev-vdW-DF2": ["at once", "at once", "at once"], "optB88-vdW": ["at once", "at once", "at once"]}}}, "fastest_reaction_by_r²SCAN+rVV10_at_400_C": {"equation": "H₂ → H* + H*", "doubts": ["Some of these results are doubtful; see the notes after them."], "sort": "scission of its H–H bond", "lengths_at_its_top_Å": {"H–H, parting": 1.34}, "bader_charge_of_the_gas's_atoms_at_its_end_e": -0.58, "barrier_eV": {"r²SCAN+rVV10": 0.45, "rev-vdW-DF2": 0.52, "optB88-vdW": 0.57, "spread": "0.12 eV (27%)"}, "top_eV": {"r²SCAN+rVV10": 0.28, "rev-vdW-DF2": 0.49, "optB88-vdW": 0.59, "spread": "0.31 eV (111%)"}, "reaction_energy_eV": {"r²SCAN+rVV10": -0.62, "rev-vdW-DF2": -0.31, "optB88-vdW": -0.25, "spread": "0.37 eV (60%)"}, "vibrations": "calculated", "log10_prefactor_per_second_at_400_C": 12.6, "notes_on_the_results": {"doubts": ["By r²SCAN+rVV10 at 400 °C its H could return within a second, so its rate holds only if that H is carried off."]}}, "log10_rate_of_the_fastest_reaction_per_site_per_second": {"r²SCAN+rVV10": [1.8, 2.3, 2.7], "rev-vdW-DF2": [-0.3, 0.7, 1.4], "optB88-vdW": [-1.2, 0.1, 0.8], "spread": [3.0, 2.2, 1.9]}}}, "comparison": {"about": "These are calculated steps on ideal slabs, and no forecast of whether or where a film grows, even where the methods agree. A rule that we built on such steps called 22 of 50 published cases of selective deposition rightly (44%), where always saying “no selectivity” gets 25. What follows comes from the same states as the rates above. The precursor's uptake is how often an empty site gains it for at least a second. Where the bound molecule stays that long, every collision is assumed to count, less any that a calculated saddle before that state turns back. Otherwise it's the collisions times the chance of its likeliest reaction that leaves its central atom there. It has a range where a product can fall back or carry that atom off, or where the whole molecule, if it ignored its neighbours, would fill most sites but leaves within a second, as the further step that uses that state up takes a second or no time. Where r²SCAN+rVV10 has a by-product leave within that second, its calculated exit is the further step, and gives no range.", "log10_of_the_precursor's_uptake_on_Cu(110)_over_that_on_SiO₂": {"r²SCAN+rVV10": [1.0, 1.8, 2.2], "rev-vdW-DF2": [2.0, 2.5, 2.8], "optB88-vdW": [0.0, 0.4, 1.0], "spread": [2.0, 2.1, 1.8]}, "at_400_C": "By r²SCAN+rVV10, on Cu(110) the precursor binds by 5.2 eV and stays, and is assumed to be taken up at every collision, which is an upper limit, as any barrier on its way in is left out. On SiO₂ the precursor is taken up by reacting (O–H* + MoCl₅ → O–MoCl₄* + HCl), at about 10^2 s⁻¹. On SiO₂ that reaction may have an easier way than the one that is given, so the rate may be too low. Its calculated uptake is at least tenfold faster on Cu(110) by r²SCAN+rVV10 and rev-vdW-DF2, but within tenfold on the two by optB88-vdW. It's over 1 s⁻¹ on both by all 3 methods."}, "run_times": {"about": "Measured hours of all the calculations that this pair draws on, most of which other records share. A card is a GPU.", "programs": ["dft", "dft", "PET-MAD-S 1.6.0", "simple-dftd3 1.7"], "r²SCAN+rVV10": {"core_hours": 850.48}, "rev-vdW-DF2": {"core_hours": 42.16}, "optB88-vdW": {"core_hours": 41.35}, "HSE06-D3(BJ)": {"core_hours": 6.76, "card_hours": 0.06}, "ωB97M-V": {"core_hours": 2.57}, "searches, and other runs": {"core_hours": 96.72, "card_hours": 0.06}}}